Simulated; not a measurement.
{"formula": "CuCoCrO4", "space_group": "P4_122", "property": "effective masses", "method": {"name": "r²SCAN+U without spin–orbit coupling or phonons, as the bare bands' conductivity masses, averaged over each edge's carriers at 300 K", "program": "The DFT code and BoltzTraP2 26.3.1", "known_error": "We have no test on magnets, whose masses depend strongly on the functional and the U."}, "notes": ["A carrier's mass is the harmonic mean over directions.", "The distance to the next band is the least at one k-point, among the states within 0.1 eV of the edge.", "A density-of-states mass is that of one band with both spins which would hold as many carriers.", "The moments are held in their order, which a real crystal may have lost at 300 K. Another order, even of nearly the same energy, can halve or double a heavy mass.", "These masses can depend strongly on the U, and with the same U two codes differed by a quarter in one of our tests. Real carriers in such a crystal may hop as small polarons, which are left out.", "The remaining notes are on the crystal's structure and ground state.", "r²SCAN binds monovalent Cu in oxides too weakly against divalent Cu and the metal, by about 0.1 eV for each Cu atom in our test against measurement. So it makes Cu₂O unstable against CuO and Cu, though the real one is stable.", "r²SCAN+U can choose the wrong magnetic order, or give one to a crystal that really has none."], "caution": "Some of these results are doubtful; see the notes after them.", "values": {"electron_mass_mₑ": 0.89, "electron_masses_by_direction_mₑ": {"in the ab plane": 0.73, "along c": 1.6}, "electron_density_of_states_mass_mₑ": 0.56, "effective_density_of_conduction_states_at_300_K_per_cm3": 1.1e+19, "conduction_bottom_at": "M", "distance_to_the_next_conduction_band_of_its_spin_eV": 0.05, "distance_to_the_conduction_bottom_of_the_other_spin_eV": 2.54, "hole_mass_mₑ": 2.8, "hole_masses_by_direction_mₑ": {"in the ab plane": 2.1, "along c": 9.1}, "hole_density_of_states_mass_mₑ": 2.8, "effective_density_of_valence_states_at_300_K_per_cm3": 1.2e+20, "valence_top_at": "A", "distance_to_the_next_valence_band_of_its_spin_eV": 0.0, "distance_to_the_valence_top_of_the_other_spin_eV": 0.4}, "structure": {"cell": {"a": 5.873, "c": 8.312}, "sites": [["Cu", "4a", 0, 0.2475, 0], ["Co", "4c", 0.2504, 0.2504, 0.375], ["Cr", "4b", 0.5, 0.2467, 0], ["O", "8d", 0.0215, 0.2528, 0.76], ["O", "8d", 0.2525, 0.477, 0.9877]], "relaxed_in": "r²SCAN+U (U = 2.3 eV on Co and 1 eV on Cr)", "starting_structure": "a calculated one from the Open Quantum Materials Database"}, "ground_state": {"method": "r²SCAN+U", "program": "dft", "energy_above_hull_meV_per_atom": 18, "magnetic_order": "ferrimagnetic"}, "notes_on_the_results": {"notes": ["Two bands of one spin meet at the valence top, to within 5 meV.", "The gap of these bands, 0.24 eV, is well under HSE06's, 1.22, but HSE06 can overstate the gaps of such compounds, so either may be the nearer.", "The real crystal may be a metal, without these band edges.", "The remaining notes are on the crystal's structure and ground state.", "One compound that might be among its lowest competing phases, Cu₅Co₁₉O₃₂ (structure by analogy, space group R3m, with 56 atoms in its primitive cell), went uncalculated, so the energy above the hull may be too low.", "The crystal has moments on Cu, which has no U, and in our tests on such compounds so narrow a gap in r²SCAN+U was typically a seventh of HSE06's."]}, "run_times": {"this_property": ["r²SCAN+U single point with band energies, 7 runs (28 atoms, 150 k-points, spin-polarised): from 45 s (bands at 30 k-points) to 3.5 min (bands at 160 k-points) on 16 vCPUs (Intel Xeon), summing to 17 min.", "BoltzTraP2, band interpolation and Boltzmann transport (28 atoms, 14 bands, 237 irreducible k-points): 6 s on 4 vCPUs (AMD EPYC).", "Together these used 4.4 vCPU-hours."]}}